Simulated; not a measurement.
{"formula": "Ti4InGaN2", "space_group": "P-6m2", "property": "plasma frequency and Fermi velocity", "method": {"name": "r²SCAN", "program": "The DFT code and BoltzTraP2 26.3.1", "known_error": "In our tests on 28 metals, its plasma frequencies missed the measured ones by 13% in the median and were mostly too high, most of all in the magnets Fe and FeSn, at 1.7 and 2.6 times the measured."}, "notes": ["BoltzTraP2 interpolated the bands from 2648 irreducible k-points. The sums over the Fermi surface are at 300 K, without spin–orbit coupling. The plasma frequency is Drude's, unscreened. All electrons are taken to have one mean free path λ, which isn't calculated. Correlations that make electrons heavier are left out."], "values": {"plasma_frequency_eV": 3.25, "rms_fermi_velocity_1e5_m_per_s": 3.48, "resistivity_times_mean_free_path_1e-16_ohm_m2": 18.3, "lowest_plasma_frequency_eV": 2.47, "highest_plasma_frequency_eV": 3.58, "resistivity_times_mean_free_path_along_best_axis_1e-16_ohm_m2": 16.4, "resistivity_times_mean_free_path_along_worst_axis_1e-16_ohm_m2": 23.6}, "structure": {"cell": {"a": 3.033, "c": 13.642}, "sites": [["Ti", "2g", 0, 0, 0.3426], ["Ti", "2h", "1/3", "2/3", 0.176], ["In", "1a", 0, 0, 0], ["Ga", "1d", "1/3", "2/3", 0.5], ["N", "2i", "2/3", "1/3", 0.2587]], "relaxed_in": "r²SCAN", "starting_structure": "a calculated one from the Open Quantum Materials Database"}, "ground_state": {"method": "r²SCAN", "program": "dft", "energy_above_hull_meV_per_atom": 4, "magnetic_order": "none"}, "notes_on_the_results": {"notes": ["The plasma frequency is 3.58 eV in the ab plane and 2.47 along c, with a root mean square of 3.25. On their own k-mesh, these sums have 0.46 states per eV and atom at the Fermi level.", "The resistivity times λ is 16.4 × 10⁻¹⁶ Ω m² in the ab plane and 23.6 along c, with a harmonic mean of 18.3."]}, "run_times": {"this_property": ["r²SCAN single point with band energies, 2 runs (8 atoms, 507 k-points): 15 s (bands at 81 k-points) and 20 s (bands at 156 k-points) on 4 vCPUs (AMD EPYC).", "r²SCAN single point with band energies, 8 runs (8 atoms, 507 k-points): from 8 s (bands at 320 k-points) to 20 s (bands at 1,324 k-points) on 16 vCPUs (AMD EPYC), summing to 1.9 min.", "BoltzTraP2, band interpolation and Boltzmann transport, 5 runs (8 atoms, 6 bands): from 4 s (81 irreducible k-points) to 89 s (2,648 irreducible k-points) on 4 vCPUs (AMD EPYC), summing to 2.0 min.", "Together these used 40 vCPU-minutes."]}}